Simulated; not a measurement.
{"material": "P4/nmm LaOBr(001) on Pm-3m NiAl(110)", "what": "A dielectric film's permittivity, and the inverse capacitance of its ideal interface, calculated in r²SCAN+rVV10", "check_against_measurements": "The interface capacitance from this method failed its check against measurements, so it is only an ideal, abrupt interface's and shouldn't be taken for a real device's. On six measured capacitors it did worse than guessing, being about 60 m²/F too low for two of amorphous Al₂O₃, for which sapphire stood in, and from 7 too low to 9 too high for the others. The permittivities were far better than guessing, but also missed the bars that were set beforehand: the static one through a few crystals with soft modes, and the electronic one narrowly.", "cell": {"method": "Both lattices are from r²SCAN+rVV10 in VASP, and the electrode is strained to fit the film. This is the pair's smallest fit, whose faces needn't be those that would grow. The learned potential PET-MAD, with D3's dispersion, relaxed 32 placings and chose the endings and how the two lie. r²SCAN+rVV10 in our DFT code then relaxed the stack to 0.01 eV/Å, within any symmetry that it nearly had, and with the electrode's last 3 Å held where that potential left it. The DFT runs have no spin. It wasn't searched for unstable modes, and nothing tests whether the two would react.", "film": {"bulk_lattice_lengths_A": [4.143, 4.143, 7.401], "atoms": 60, "thickness_between_outer_atoms_A": 35.2, "plane_at_the_interface_before_relaxing": "2 Br"}, "electrode": {"bulk_lattice_lengths_A": [2.857, 2.857, 2.857], "atoms": 30, "thickness_between_outer_atoms_A": 8.3, "plane_at_the_interface_before_relaxing": "3 Ni and 3 Al", "strain_in_the_plane": "+2.5% and −3.3%"}, "shortest_distance_across": "3.59 Å, from the electrode's Ni to the film's Br"}, "definitions": "The permittivity is along the film's normal. For a film of thickness t, 1/C per area is t/(ε ε₀) plus this one interface's inverse capacitance, and a capacitor's other interface adds its own. t counts from where the film would begin if all its atoms had the density of its middle, and each Å by which that plane is moved into the film adds 11.29/ε m²/F. A negative value only means that the film acts thinner than t. The added oxide thickness is the same quantity in Å of SiO₂. The electrode's imperfect screening is included. A small part of that, the Fermi level's rise within its bands, was worked out from its levels outside the program. Here t counts from 2.50 Å above the electrode's highest atom. Our DFT code's own output counts t from the input's dielectric_boundary, midway between the two sides, and lacks that small part, so it prints another value.", "with_relaxed_ions": {"method": "r²SCAN+rVV10, on 6×3 k-points with 0.15 eV of Gaussian smearing. A charged sheet over the film draws in 3×10¹² electrons per cm², and the values come from a straight line through the potential's change in the film. The ions relax in its field, at 0 K, with the film free along its normal and in shear but clamped in its plane. Constant forces cancel those that the first relaxation left.", "program": "Our DFT code (PAW, 500 eV)", "known_error": "The permittivity was a median of 4% from measurements at room temperature, on 39 crystals, but four of the five measured above 30 came out 18 to 110% too high. The inverse capacitance failed its check, and in trials on about 40 stacks a thicker film, a tighter relaxation or an electrode's finer k-mesh moved it by up to 0.8 m²/F, but for one that then fell into another structure. Along one direction, this crystal's permittivity was 37% too high in a stack and 23% in the bulk.", "errors_from_the_lines_bend_and_any_leak_alone": {"permittivity": 0.05, "inverse_capacitance_m2_per_F": 0.09}, "static_permittivity": 11.1, "inverse_interface_capacitance_m2_per_F": 7.3, "added_oxide_thickness_A": 2.5}, "with_frozen_ions": {"method": "r²SCAN+rVV10, on 6×3 k-points with 0.15 eV of Gaussian smearing. A charged sheet over the film draws in 3×10¹² electrons per cm², and the values come from a straight line through the potential's change in the film. The ions are frozen.", "program": "Our DFT code (PAW, 500 eV)", "known_error": "The permittivity was 5% too high on average, against 36 measured crystals. This inverse capacitance wasn't compared with measurements. A k-mesh twice as fine moved it by up to 0.3 m²/F on ten electrodes. VASP repeated it within 0.5 on five of the six stacks that had a value in both codes.", "errors_from_the_lines_bend_and_any_leak_alone": {"permittivity": 0.002, "inverse_capacitance_m2_per_F": 0.03}, "electronic_permittivity": 4.27, "inverse_interface_capacitance_m2_per_F": 7.3, "added_oxide_thickness_A": 2.5}, "bulk_crystal": {"method": "The dielectric response of the film's bulk crystal in r²SCAN+rVV10, along the film's normal, at 0 K and in a fixed cell", "program": "our DFT code", "known_error": "Against measurements, the electronic value was 5% too high on average (41 crystals). The static one was a median of 5% off (43), but up to 60% too high where a mode is soft, and over three times too high in rutile.", "pressure_at_this_lattice_GPa": 0.1, "static_permittivity": 11.1, "electronic_permittivity": 4.27}, "structure": {"about": "As relaxed above. The first 60 atoms are the film's.", "cell_in_the_plane_A": [[4.143, 0.0], [0.0, 8.287]], "symbols": "Br La O O La Br Br La O O La Br Br La O O La Br Br La O O La Br Br La O O La Br Br La O O La Br Br La O O La Br Br La O O La Br Br La O O La Br Br La O O La Br Ni Al Ni Al Ni Al Ni Al Ni Al Ni Al Ni Al Ni Al Ni Al Ni Al Ni Al Ni Al Ni Al Ni Al Ni Al", "positions_A": "2.10 0.04 52.91; 0.03 2.12 51.32; 0.03 0.04 50.13; 2.10 2.12 50.13; 2.10 0.04 48.94; 0.03 2.12 47.44; 2.10 0.04 45.40; 0.03 2.12 43.91; 0.03 0.04 42.72; 2.10 2.12 42.72; 2.10 0.04 41.52; 0.03 2.12 40.03; 2.10 0.04 38.00; 0.03 2.12 36.50; 0.03 0.04 35.31; 2.10 2.12 35.31; 2.10 0.04 34.11; 0.03 2.12 32.62; 2.10 0.04 30.59; 0.03 2.12 29.10; 0.03 0.04 27.90; 2.10 2.12 27.90; 2.10 0.04 26.71; 0.03 2.12 25.22; 2.10 0.04 23.18; 0.03 2.12 21.69; 0.03 0.04 20.50; 2.10 2.12 20.50; 2.10 8.33 19.31; 0.03 2.11 17.73; 2.10 4.19 52.91; 0.03 6.26 51.32; 0.03 4.19 50.13; 2.10 6.26 50.13; 2.10 4.19 48.94; 0.03 6.26 47.44; 2.10 4.19 45.40; 0.03 6.26 43.91; 0.03 4.19 42.72; 2.10 6.26 42.72; 2.10 4.19 41.52; 0.03 6.26 40.03; 2.10 4.19 38.00; 0.03 6.26 36.50; 0.03 4.19 35.31; 2.10 6.26 35.31; 2.10 4.19 34.11; 0.03 6.26 32.62; 2.10 4.19 30.59; 0.03 6.26 29.10; 0.03 4.19 27.90; 2.10 6.26 27.90; 2.10 4.19 26.71; 0.03 6.26 25.22; 2.10 4.19 23.18; 0.03 6.26 21.69; 0.03 4.19 20.50; 2.10 6.26 20.50; 2.10 4.19 19.31; 0.03 6.26 17.74; 0.03 4.75 6.13; 2.10 6.13 6.00; 2.10 4.75 8.13; 0.03 6.13 8.08; 0.03 4.75 10.14; 2.10 6.13 10.15; 2.10 4.75 12.17; 0.03 6.13 12.19; 0.03 4.74 14.14; 2.10 6.13 14.29; 0.03 7.51 6.13; 2.10 0.60 6.00; 2.10 7.51 8.13; 0.03 0.60 8.08; 0.03 7.51 10.14; 2.10 0.60 10.15; 2.10 7.51 12.17; 0.03 0.61 12.19; 0.03 7.51 14.14; 2.10 0.60 14.30; 0.03 1.98 6.13; 2.10 3.37 6.00; 2.10 1.98 8.13; 0.03 3.37 8.08; 0.03 1.98 10.14; 2.10 3.36 10.15; 2.10 1.98 12.18; 0.03 3.36 12.19; 0.03 1.98 14.15; 2.10 3.37 14.29"}, "run_times": ["structure search with the learned potential PET-MAD and D3 (90 atoms): 103 s on 16 vCPUs (AMD EPYC).", "r²SCAN+rVV10 relaxation of the stack in our DFT code (90 atoms): 630 s on 16 vCPUs (AMD EPYC).", "r²SCAN+rVV10 gating of the stack with frozen ions in our DFT code (90 atoms): 546 s on 16 vCPUs (AMD EPYC).", "r²SCAN+rVV10 gating of the stack with relaxed ions in our DFT code (90 atoms): 1,345 s on 32 vCPUs (AMD EPYC).", "r²SCAN+rVV10 dielectric response of the bulk crystal in our DFT code (6 atoms): 66 s on 16 vCPUs (Intel Xeon)."]}